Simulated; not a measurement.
{"formula": "NiIn2SnTe", "space_group": "P4/mmm", "property": "electric field gradients and quadrupole couplings", "method": {"name": "r²SCAN+rVV10", "program": "our DFT code", "known_error": "In our tests on 74 crystals, 83 quadrupole couplings of various elements lay typically 10% from the measured ones, and within 25% four times in five, though small ones can be far off."}, "notes": ["The gradients are for atoms at rest. Vzz is the tensor's principal value of largest size. A coupling is the size of eQVzz/h, for the isotope's tabulated quadrupole moment Q (Stone, IAEA, INDC(NDS)-0833, 2021).", "Spin–orbit coupling is left out, which can move the gradients at and beside In, Sn and Te. In our tests it moved some heavy elements' by next to nothing, and Bi's in Bi₂Se₃ by over half.", "The gradient at Ni is less sure than the known error says. In our repeats of gradients over 0.3 × 10²¹ V/m² that passed our other checks, our DFT code's and VASP's sizes differed by over a quarter at 17 of 48 sites of Ni and 12 of 44 of Ir, against 4% of all others."], "caution": "Some of these results are doubtful; see the notes after them.", "values": {"sites": {"Ni": {"Vzz_1e21_V_per_m2": 3.14, "asymmetry": 0.0, "isotope": "61Ni", "quadrupole_coupling_size_MHz": 12.3, "highest_NQR_line_MHz": 6.15}, "In": {"Vzz_1e21_V_per_m2": -33.5, "asymmetry": 0.02, "Vzz_axis": "at right angles to c (towards a neighbouring Ni)", "isotope": "115In", "quadrupole_coupling_size_MHz": 625, "highest_NQR_line_MHz": 104}, "Sn": {"Vzz_1e21_V_per_m2": -48.8, "asymmetry": 0.0}, "Te": {"Vzz_1e21_V_per_m2": -7.3, "asymmetry": 0.0}}}, "structure": {"cell": {"a": 5.011, "c": 4.909}, "sites": [["Ni", "1a", 0, 0, 0], ["In", "2f", 0, 0.5, 0], ["Sn", "1b", 0, 0, 0.5], ["Te", "1d", 0.5, 0.5, 0.5]], "relaxed_in": "r²SCAN+rVV10", "starting_structure": "a calculated one from the Alexandria database"}, "ground_state": {"method": "r²SCAN+rVV10", "program": "our DFT code", "energy_above_hull_meV_per_atom": 139, "magnetic_order": "none"}, "notes_on_the_results": {"notes": ["Among the atoms of In, Vzz lies along 2 different directions.", "By Löwdin's projections, In's p orbital along the axis of Vzz holds 0.81 electrons, and the two across it 0.45 each on average. These counts move charge from anions to cations, so they compare only between sites with like neighbours, and to about 0.03 electron. In our tests such counts followed large changes of a gradient, but not always those of about 10%.", "At Ni, Sn and Te, a coarser mesh of k-points may change the gradient by up to a quarter, or by 0.04 × 10²¹ V/m² where it is small."]}, "run_times": {"this_property": ["Our DFT code, r²SCAN+rVV10 single point with electric field gradients (5 atoms, 3,168 k-points): 14 s on 16 vCPUs (Intel Xeon).", "Our DFT code, r²SCAN+rVV10 single point with electric field gradients (5 atoms, 1,458 k-points): 23 s on 4 vCPUs (Intel Xeon).", "Our DFT code, r²SCAN+rVV10 single point (5 atoms, 686 k-points): 16 s on 4 vCPUs (AMD EPYC).", "Together these used 6.3 vCPU-minutes."]}}